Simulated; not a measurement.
{"film": "amorphous WO₃", "guest": "Na", "method": "Plane-wave PAW DFT in our DFT code, at Γ, in fixed periodic cells with one added atom of the guest. Many starts were proposed by a learned potential, and r²SCAN found every structure here, with a cutoff of 330 eV, coarse grids and a held total spin. Energies are single points at those structures, with a free spin and the program's search for lower electronic states, in r²SCAN, r²SCAN+rVV10 and PBEsol at 570 eV, and in HSE06 and DD-PBE0 at 510 eV. (The cutoffs are smooth, and the program's warnings quote their upper ends, 10% higher.) Another method may prefer another site, spin or path than r²SCAN's. DD-PBE0 is PBE0 with 1/ε∞ of exact exchange, here 0.29. A full shell with a wide gap was tested for a magnetic state only in r²SCAN. There is no spin–orbit coupling, and no thermal or zero-point term. A cell's highest filled and lowest empty Kohn–Sham levels are given where they lie at the guest, shifted for its images, which can put them outside the gap.", "cells": "The film is modelled by 6 periodic cells, with no surface, which were chosen from 7 for a low energy and a wide gap. First the learned potential PET-MAD-S 1.6 quenched them from the melt at a median rate of about 70 K/ps, with springs to keep hot anions from pairing. r²SCAN, in an earlier build of our DFT code, then aged each by keeping whichever of over 100 local disturbances lowered it, and r²SCAN+rVV10 relaxed it to zero stress. The cells that are wide enough to use are open ones, with large voids and many terminal O. This record uses 2 of them.", "check_against_measurements": "We found no measured energy of solution or charge level to check these against. Ten ions' bonds in silica, two silicate glasses and As₂Se₃ were a mean of 3.7% from those in X-ray absorption, and mostly too long, which missed our mark of 3%. The measured ions have compensating charges nearby, which these lack, and six are in a glass of another composition.", "known_errors": "Cells scatter by a median 0.14 eV, and in 10 trials another seed's first search moved the stablest energy by a mean of 0.15 eV (each about 6% of a typical one), and at worst by 0.65 eV. In cells four times as large, 9 energies at charge +1 moved by a mean of 0.02 eV (about 1%), 16 at +2 by 0.10 eV (2%), and 10 at higher charges by 0.25 eV (5%), and at worst by 0.53 eV. About a tenth of charged sites have a potential that is centred away from the guest, and can be further off. VASP's r²SCAN, at the same structures, differed from 21 energies of solution by a mean of 0.04 eV (1.5%). A search twice as hard found a site over 0.1 eV lower for 16 of 81 charges, and ended that much higher for 3. Real films have rarer and deeper sites, and other defects, than a few small cells do, and their density may differ.", "film_alone": {"atoms_in_a_cell": {"O": 81, "W": 27}, "density_g_per_cm3": 5.0, "gap_at_Γ_eV": {"r²SCAN": 2.71, "r²SCAN+rVV10": 2.71, "PBEsol": 2.35, "HSE06": 3.7, "DD-PBE0": 4.81}}, "definitions": "An energy of solution is that of moving one atom from its own crystal (bcc Na, relaxed in each semilocal method on a dense mesh), or from the vacuum, to the lowest site found in a cell. Any electrons go to or from the middle of that method's gap. A real contact sets another Fermi level, and each eV higher adds the charge × 1 eV, so a negative energy needn't mean that the metal dissolves. A charge is the whole cell's, and needn't be the guest's oxidation state. Its images are corrected by Kumagai and Oba's scheme. Charges from 0 to +1 were tried. A learned potential relaxed over 100 starts in a cell, in its voids and its bonds, and at each charge r²SCAN relaxed the lowest few and some others. The guest replaces no atom, so a slow reaction with the film could end lower. A charge has values only if r²SCAN leaves no loose electron, hole or spin in the film in at least half of the cells, though the film's own bonds may take up or give a pair of electrons. A level under 0 or over the gap lies in a band. Two of the film's atoms count as bonded up to 0.33 Å over their covalent radii's sum, unless both are Si, Ge, B or P and they share two or more N, O or C neighbours. A bond is listed as broken or made only if their distance also changes by over 0.5 Å, and a metal's contacts with metals, Si or Ge aren't listed.", "stablest_charge_at_mid-gap": {"r²SCAN": "+1", "r²SCAN+rVV10": "+1", "PBEsol": "+1", "HSE06": "+1", "DD-PBE0": "+1"}, "its_mean_energy_of_solution_eV": {"from_its_crystal": {"r²SCAN": -4.59, "r²SCAN+rVV10": -4.63, "PBEsol": -4.23}, "from_the_free_atom": {"r²SCAN": -5.67, "r²SCAN+rVV10": -5.76, "PBEsol": -5.38, "HSE06": -5.75, "DD-PBE0": -5.85}}, "references'_moments_μB": {"the_free_atom": 1.0}, "methods_agree_on": {"the_sign_from_its_crystal": true, "the_sign_from_the_free_atom": true}, "by_charge": {"+1": {"mean_from_its_crystal_eV": {"r²SCAN": -4.59, "r²SCAN+rVV10": -4.63, "PBEsol": -4.23}, "mean_from_the_free_atom_eV": {"r²SCAN": -5.67, "r²SCAN+rVV10": -5.76, "PBEsol": -5.38, "HSE06": -5.75, "DD-PBE0": -5.85}, "r²SCAN_lowest_sites": {"cell 1": {"from_its_crystal_eV": -4.75, "charge_correction_in_that_eV": 0.13, "film's_bonds_changed": "none", "neighbours_Å": "O 2.33, O 2.35, O 2.35, O 2.36", "guest's_Bader_charge_e": 0.93, "cell's_moment_μB": 0, "atoms_within_3.6_Å_of_the_guest_xyz": "O -0.03 1.73 1.56; O -1.70 -0.77 1.42; O 0.42 -2.12 -0.93; O -1.19 1.63 -1.24"}, "cell 2": {"charge_correction_in_that_eV": 0.17, "film's_bonds_changed": "none", "neighbours_Å": "O 2.31, O 2.33, O 2.40", "guest's_Bader_charge_e": 0.94, "cell's_moment_μB": 0, "atoms_within_3.6_Å_of_the_guest_xyz": "O 0.62 -1.77 1.36; O 0.96 1.91 0.94; O 1.46 0.23 -1.90; O -1.96 -2.67 0.91"}}}}, "charges_with_no_value": {"0": "In r²SCAN an electron lies in the film, away from the guest, in most or all of the cells."}, "run_times": ["the guest's starting places, by geometry alone, 2 runs: 7 to 8 s each on 4 vCPUs (AMD EPYC).", "relaxations with a learned potential, and not DFT, 8 runs (109 atoms): 4 to 28 s each on one shared H100.", "relaxations at each charge, in r²SCAN at the searches' cutoff, in our DFT code, 2 runs (109 atoms): 1,180 to 1,212 s each on 8 vCPUs (AMD EPYC).", "single points in r²SCAN, then r²SCAN+rVV10, then PBEsol, with the search for lower states, in our DFT code, 4 runs (108 to 109 atoms): 149 to 236 s each on 8 vCPUs (AMD EPYC, Intel Xeon).", "single points in HSE06, then DD-PBE0, with the search for lower states, in our DFT code, 2 runs (108 atoms): 16 to 29 s each on one H200.", "single points in HSE06, then DD-PBE0, with the search for lower states, in our DFT code, 2 runs (109 atoms): 17 to 21 s each on one H100.", "relaxations of the film with the guest taken out, in r²SCAN at the searches' cutoff, in our DFT code, 2 runs (108 atoms): 172 to 328 s each on 4 vCPUs (Intel Xeon).", "the free atom in r²SCAN, in our DFT code (1 atoms): 24 s on 8 vCPUs (AMD EPYC).", "the free atom in r²SCAN+rVV10, in our DFT code (1 atoms): 30 s on 8 vCPUs (AMD EPYC).", "the free atom in PBEsol, in our DFT code (1 atoms): 10 s on 8 vCPUs (AMD EPYC).", "the free atom in HSE06, in our DFT code (1 atoms): 23 s on 8 vCPUs (AMD EPYC).", "the free atom in DD-PBE0, in our DFT code (1 atoms): 37 s on 8 vCPUs (AMD EPYC).", "the guest's own crystal, relaxed in r²SCAN, in our DFT code (1 atoms): 10 s on 8 vCPUs (AMD EPYC).", "the guest's own crystal, relaxed in r²SCAN+rVV10, in our DFT code (1 atoms): 10 s on 8 vCPUs (AMD EPYC).", "the guest's own crystal, relaxed in PBEsol, in our DFT code (1 atoms): 8 s on 8 vCPUs (AMD EPYC)."]}